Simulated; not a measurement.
{"formula": "B3N3H3Br3", "space_group": "Pnma", "property": "effective masses", "method": {"name": "r²SCAN+rVV10 without spin–orbit coupling or phonons, as the bare bands' conductivity masses, averaged over each edge's carriers at 300 K", "program": "The DFT code and BoltzTraP2 26.3.1"}, "notes": ["A carrier's mass is the harmonic mean over directions.", "The distance to the next band is the least at one k-point, among the states within 0.1 eV of the edge.", "Spin–orbit coupling splits a degenerate valence top, and can make the holes' density-of-states mass lighter.", "Coordinates of k are in the reciprocal axes of the conventional cell.", "The remaining notes are on the crystal's structure and ground state.", "In a crystal of molecules, the gap in r²SCAN+rVV10 was typically 35 to 45% narrower than by G₀W₀ in our tests."], "caution": "Some of these results are doubtful; see the notes after them.", "structure": {"cell": {"a": 14.022, "b": 13.737, "c": 4}, "sites": [["B", "4c", 0.0562, 0.25, 0.0559], ["B", "8d", 0.0749, 0.6599, 0.2123], ["N", "4c", 0.382, 0.25, 0.7984], ["N", "8d", 0.0124, 0.1606, 0.9674], ["H", "4c", 0.3195, 0.25, 0.9255], ["H", "8d", 0.0444, 0.0971, 0.0312], ["Br", "4c", 0.1752, 0.25, 0.3085], ["Br", "8d", 0.1363, 0.5394, 0.3443]], "relaxed_in": "r²SCAN+rVV10", "starting_structure": "a measured one from the Crystallography Open Database"}, "values": {"electron_mass_mₑ": 1.6, "electron_masses_by_direction_mₑ": {"along c": 0.85, "along a": 1.5, "along b": 32}, "electron_density_of_states_mass_mₑ": 2.6, "effective_density_of_conduction_states_at_300_K_per_cm3": 1e+20, "conduction_bottom_at": "Γ", "distance_to_the_next_conduction_band_eV": 0.0, "hole_mass_mₑ": 3.3, "hole_masses_by_direction_mₑ": {"along c": 1.4, "along b": 8.6, "along a": 11}, "hole_density_of_states_mass_mₑ": 6.7, "effective_density_of_valence_states_at_300_K_per_cm3": 4.3e+20, "valence_top_at": "zone-boundary point k = (0.5, 0, 0)", "distance_to_the_next_valence_band_eV": 0.0}, "ground_state": {"method": "r²SCAN+rVV10", "program": "dft", "energy_above_hull_meV_per_atom": 70, "magnetic_order": "none"}, "notes_on_the_results": {"notes": ["The valence band comes within 0.02 eV of its top at Γ too.", "Two bands meet at the valence top, to within 5 meV."], "on_the_method": {"known_error": "We have no test on crystals of molecules or on bands as narrow as its holes', whose masses depend strongly on the functional, and whose real carriers often hop as small polarons."}}, "run_times": {"this_property": ["r²SCAN+rVV10 single point with band energies, 7 runs (48 atoms, 12 k-points): from 9 s (bands at 24 k-points) to 4.5 min (bands at 246 k-points) on 16 vCPUs, summing to 9.8 min.", "BoltzTraP2, band interpolation and Boltzmann transport (48 atoms, 22 bands, 485 irreducible k-points): 18 s on 4 vCPUs (AMD EPYC).", "Together these used 2.6 vCPU-hours."]}}